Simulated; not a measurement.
{"formula": "RbNdP4O12", "space_group": "C2/c", "property": "dielectric response", "method": {"name": "r²SCAN perturbation theory, at 0 K", "program": "our DFT code", "known_error": "In our tests against measurements, in r²SCAN, electronic permittivities of main-group and closed-shell compounds were typically 4% too high (65 crystals), and static ones under 20 were 4% off (85, mostly measured at room temperature); in oxides with 4f in the core, three electronic ones were within 7% and four static ones under 30 were 1 to 22% off."}, "notes": ["The indices and the reflectance, at normal incidence, hold well below the gap and above the vibrations, and the polarisability is by Clausius and Mossotti's relation. A single permittivity is a mean over directions, and the single index and the reflectance follow from the mean electronic permittivity. The principal indices are listed lowest first, and the birefringence is their spread.", "Tensors have x along a and y in the plane of a and b, and a Born tensor is that of the atom at its site's listed position, with a row for each direction of the field. An element's sites are numbered in the structure's order.", "The listed frequencies are harmonic, at Γ and transverse, with each degenerate set given once. Stability away from Γ wasn't calculated.", "The remaining notes are on the crystal's structure and ground state.", "Nd is calculated as trivalent, with its 4f electrons held in the core, so their moment and levels are left out. Its PAW file is pslibrary's, regenerated with an added f projector that was set by agreement with VASP.", "The gap in r²SCAN is usually too narrow, but the 4f levels that are left out, above all Pr's and Tb's, can really lie inside a wide gap, and make the real one narrower still."], "structure": {"cell": {"a": 7.905, "b": 12.802, "c": 10.685, "beta": 110.98}, "sites": [["Rb", "4e", 0, 0.1868, 0.25], ["Nd", "4e", 0, 0.8783, 0.25], ["P", "8f", 0.0388, 0.3339, 0.9922], ["P", "8f", 0.2167, 0.477, 0.441], ["O", "8f", 0.0624, 0.2528, 0.6064], ["O", "8f", 0.0674, 0.4316, 0.9098], ["O", "8f", 0.0977, 0.3753, 0.4376], ["O", "8f", 0.1488, 0.0089, 0.4208], ["O", "8f", 0.2066, 0.3037, 0.1049], ["O", "8f", 0.2234, 0.0318, 0.6749]], "relaxed_in": "r²SCAN", "starting_structure": "a measured one from the Crystallography Open Database"}, "values": {"static_permittivity": 6.95, "electronic_permittivity": 2.58, "ionic_permittivity": 4.37, "refractive_index": 1.61, "principal_refractive_indices": [1.604, 1.607, 1.609], "birefringence": 0.005, "reflectance_below_the_gap": 0.054, "electronic_polarisability_Å3_per_formula_unit": 20.8, "static_permittivity_tensor": [[8.65, 0, 0.57], [0, 6.25, 0], [0.57, 0, 5.96]], "electronic_permittivity_tensor": [[2.59, 0, 0], [0, 2.57, 0], [0, 0, 2.58]], "born_charges_e": [{"site": "Rb", "mean": 1.28, "tensor": [[1.23, 0, 0.02], [0, 1.37, 0], [0, 0, 1.23]]}, {"site": "Nd", "mean": 4.19, "tensor": [[4.18, 0, 0.38], [0, 3.89, 0], [-0.11, 0, 4.51]]}, {"site": "P1", "mean": 3.61, "tensor": [[3.63, -0.09, -0.25], [-0.22, 3.93, 0.29], [0.39, 0.2, 3.26]]}, {"site": "P2", "mean": 3.61, "tensor": [[3.9, 0.32, -0.14], [-0.21, 3.53, 0.36], [-0.27, 0.18, 3.41]]}, {"site": "O1", "mean": -1.65, "tensor": [[-1.22, -0.07, -0.02], [-0.02, -2.0, 0.94], [-0.09, 0.79, -1.72]]}, {"site": "O2", "mean": -1.69, "tensor": [[-1.59, -0.93, 0.14], [-0.97, -2.39, 0.34], [0.06, 0.3, -1.09]]}, {"site": "O3", "mean": -1.82, "tensor": [[-2.41, -1.13, 0.49], [-1.06, -1.98, 0.17], [0.31, 0.13, -1.07]]}, {"site": "O4", "mean": -1.61, "tensor": [[-1.31, -0.2, -0.55], [-0.09, -1.36, -0.44], [-0.34, -0.41, -2.16]]}, {"site": "O5", "mean": -1.59, "tensor": [[-1.74, 0.01, -0.64], [0.1, -1.24, 0.09], [-0.7, -0.04, -1.79]]}, {"site": "O6", "mean": -1.59, "tensor": [[-1.96, 0.27, 0.76], [0.33, -1.11, -0.27], [0.69, -0.24, -1.71]]}], "infrared_active_frequencies_cm-1": [38, 80, 81, 97, 107, 137, 148, 153, 162, 166, 176, 179, 182, 216, 225, 251, 258, 298, 299, 311, 315, 332, 342, 384, 389, 468, 470, 477, 480, 496, 499, 529, 533, 572, 573, 690, 698, 721, 742, 990, 995, 1006, 1011, 1112, 1112, 1120, 1124, 1231, 1246, 1262, 1350], "permittivity_that_each_adds": [0.93, 0.15, 0.05, 0.11, 0.11, 0.18, 0.2, 0.03, 0.04, 0.54, 0.22, 0.41, 0.0, 0.14, 0.02, 0.0, 0.0, 0.01, 0.01, 0.02, 0.01, 0.06, 0.0, 0.01, 0.02, 0.01, 0.01, 0.15, 0.04, 0.0, 0.17, 0.03, 0.03, 0.0, 0.05, 0.02, 0.04, 0.03, 0.0, 0.17, 0.0, 0.0, 0.16, 0.0, 0.0, 0.02, 0.01, 0.07, 0.01, 0.08, 0.0], "other_optical_frequencies_cm-1": [40, 69, 72, 77, 81, 107, 116, 119, 127, 135, 138, 147, 164, 179, 181, 193, 213, 231, 236, 245, 317, 321, 330, 336, 355, 362, 397, 397, 455, 457, 458, 460, 493, 494, 541, 542, 576, 580, 672, 674, 790, 806, 909, 909, 1054, 1060, 1075, 1078, 1157, 1180, 1226, 1236, 1247, 1267], "highest_polar_longitudinal_frequency_cm-1": 1350}, "ground_state": {"method": "r²SCAN", "program": "our DFT code", "energy_above_hull_meV_per_atom": 0, "magnetic_order_without_4f_moments": "none"}, "notes_on_the_results": {"notes": ["Of the 4.37 that the ions add to the mean permittivity, 0.93 comes from the vibration at 38 cm⁻¹ (kinetic energy 74% Rb and 14% O), 0.54 from that at 166 cm⁻¹ (50% Nd, 34% O and 14% P) and 0.41 from that at 179 cm⁻¹ (51% Nd, 37% O and 12% P). The polar vibrations' mean frequency, weighted by what each adds and taken over inverse squares, is 75 cm⁻¹.", "The lowest optical vibration's kinetic energy is 74% Rb and 14% O, and the highest one's 55% O and 45% P.", "The structure's symmetry forbids piezoelectricity."]}, "run_times": {"this_property": ["Our DFT code, r²SCAN DFPT Γ-point phonons, permittivity and Born charges with their ground state (36 atoms, 3×3×3 k-mesh): 20 min on 16 vCPUs (AMD EPYC)."]}}